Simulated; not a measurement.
{"formula": "ZnCoO3", "space_group": "C2/c", "property": "refractive index and optical absorption", "method": {"name": "r²SCAN+U by independent particles, moved to HSE06's gap, without excitons, local fields, phonons or spin–orbit coupling", "program": "dft", "known_error": "We have no test on magnets, and in our tests on 54 other crystals with direct gaps over 1.2 eV, it missed the refractive index measured below the gap by 3% on average."}, "notes": ["The onsets share the error of HSE06's gap. In our tests on 44 magnetic insulators of 3d metals, HSE06 missed the measured gap, mostly an edge of absorption, by 0.7 eV on average, and was usually too wide.", "Coordinates of k are in the reciprocal axes of the conventional cell.", "The remaining notes are on the crystal's structure and ground state.", "In our tests on oxides, the gap in r²SCAN with a U missed measured ones by 0.5 eV on average, and was about as often too wide as too narrow.", "r²SCAN+U can choose the wrong magnetic order, or give one to a crystal that really has none."], "caution": "Some of these results are doubtful; see the notes after them.", "values": {"refractive_index_at_long_wavelengths": 2.7, "electronic_permittivity": 7.3, "refractive_index_at_589_nm": 3.17, "refractive_index_at_589_nm_by_polarisation": {"at 38° from a": 2.9, "at 31° from c": 3.27, "along b": 3.34}, "birefringence_at_long_wavelengths": 0.307, "birefringence_at_589_nm": 0.438, "abbe_number": null, "onset_of_direct_absorption_at_1_per_μm_eV": 1.94, "onset_above_band_gap_eV": 0.02, "onset_of_direct_absorption_at_10_per_μm_eV": 2.31, "direct_absorption_at_589_nm_per_μm": 2.4, "efficiency_of_an_ideal_solar_cell_0.5_μm_thick_by_direct_absorption_percent": 23.5}, "structure": {"cell": {"a": 9.436, "b": 8.481, "c": 5.037, "beta": 97.37}, "sites": [["Zn", "8f", 0.1846, 0.0947, 0.3048], ["Co", "4e", 0, 0.411, 0.25], ["Co", "4e", 0, 0.7542, 0.25], ["O", "8f", 0.1018, 0.418, 0.6086], ["O", "8f", 0.1023, 0.2671, 0.0946], ["O", "8f", 0.1272, 0.1075, 0.6535]], "relaxed_in": "r²SCAN+U (U = 2.3 eV on Co)", "starting_structure": "a calculated one from the Materials Project"}, "ground_state": {"method": "r²SCAN+U", "program": "dft", "energy_above_hull_meV_per_atom": 164, "magnetic_order": "antiferromagnetic"}, "notes_on_the_results": {"notes": ["Every transition is moved up by 1.10 eV, which makes the least direct gap 1.93 eV, as in HSE06. That is also its band gap, to within 0.02 eV.", "The transition across r²SCAN+U's least direct gap, at the zone-boundary point k = (1, 0, 0), is weak: its Kane energy 2|p|²/m is 0.03 eV, as a mean over polarisations. No transition at that point up to 3.0 eV higher has a mean Kane energy of 1 eV.", "Some polarisation reaches 1 per μm at 1.93 eV, and at 2.25 eV all of them do, a spread of 0.32 eV. The first polarisation lies at 29° from a and the last at 31° from c, 85° apart.", "Up to 9 eV, the mean ε₂, smoothed by 0.1 eV, has peaks of 8.2 at 3.6 eV and 8.7 at 4.9 eV.", "Light of 589 nm lies above the direct gap, so the index there is the real part of a complex one, which we haven't tested and which can change fast with the wavelength. The mean index rises by 0.0771 from 656 to 486 nm, for an Abbe number of 28.3, which doesn't count, since the crystal absorbs at or near those wavelengths.", "Sunlight (AM1.5G) offers 16.3 mA/cm² above the band gap of 1.92 eV, of which a film 500 nm thick on a mirror, with no reflection at its front, absorbs 15.7. With only the radiative loss of a perfect absorber with that gap, a film's efficiency would be 23.5%. That is as uncertain as the absorption near the edge.", "The shift exceeds the gap that it corrects, so the strength of the absorption near the edge is uncertain. Where that absorption is strong, the index is uncertain too, even at long wavelengths. In a magnet one shift for all transitions is crude, and those within an ion's own shell, which colour many such crystals, are missing.", "The remaining notes are on the crystal's structure and ground state.", "Another structure of this formula, one from the Materials Project in space group P-1, lies 22 meV per atom below the crystal."]}, "run_times": {"this_property": ["HSE06 single point with band energies (20 atoms, 36 k-points, bands at 5 k-points, spin-polarised): 78 s on 16 vCPUs (AMD EPYC).", "r²SCAN+U single point with independent-particle optics (20 atoms, 192 k-points, 48-point k-mesh for the optics, 163 bands, k·p interpolation between the k-points, spin-polarised): 96 s on 16 vCPUs (AMD EPYC).", "r²SCAN+U single point with independent-particle optics (20 atoms, 192 k-points, 1 k-point for the optics, 45 empty bands, spin-polarised): 1.8 min on 16 vCPUs (AMD EPYC).", "Together these used 75 vCPU-minutes."]}}